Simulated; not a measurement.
{"title": "Co-reactant's ligand exchange, on α-cristobalite SiO₂(101) with 4.9 single silanols per nm²: first AlCl₃ monomer binds at O–H and loses Cl as HCl; and in this step H₂O replaces the grafted group's Cl with OH, releasing HCl, helped by one H₂O from the gas, which passes the proton on", "sort": "co-reactant's ligand exchange", "process": "Steps of this sort occur in a co-reactant's half-cycle of atomic layer deposition. These molecules and this surface are one of many combinations that were calculated for comparison, and need not be a working process.", "equation": "O–AlCl₂* + H₂O + H₂O → O–AlCl(OH)* + HCl + H₂O", "notation": "A star marks what is bound to the surface. The atoms before a grafted atom count the surface's hydrogens that its ligands have taken, and it may be bonded to more. Energies from the gas include the helping molecule's own adsorption.", "surface": "α-cristobalite SiO₂(101) with 4.9 single silanols per nm², carrying the product of O–H* + AlCl₃ → O–AlCl₂* + HCl. Its Al atom is bonded to one O and one OH of the face's own", "molecules": ["AlCl₃, aluminium trichloride", "H₂O, water", "HCl, hydrogen chloride"], "series": [{"series": "on α-cristobalite SiO₂(101) with 4.9 single silanols per nm²: first MCl₃ binds at O–H and loses Cl as HCl; and in this step H₂O replaces the grafted group's Cl with OH, releasing HCl, helped by one H₂O from the gas, which passes the proton on", "what_changes": "the central atom M", "here": "Al"}, {"series": "on α-cristobalite SiO₂(101) with 4.9 single silanols per nm²: first AlL₃ binds at O–H and loses L as HL; and in this step H₂O replaces the grafted group's L with OH, releasing HL, helped by one H₂O from the gas, which passes the proton on", "what_changes": "the ligand L", "here": "Cl"}, {"series": "on α-cristobalite SiO₂(101) with 4.9 single silanols per nm²: first AlCl₃ monomer binds at O–H and loses Cl as HCl; and in this step H₂O replaces the grafted group's Cl with OH, releasing HCl, with or without a helper, whose own adsorption counts in energies from the gas", "what_changes": "the helping molecule", "here": "one H₂O from the gas, which passes the proton on"}], "method": {"slab": "The slab was cut from the bulk crystal, with two sheets of tetrahedra. Its lowest layers are held at the bulk's places, and their cut bonds are capped with H. Its top was annealed with the learned potential PET-MAD-S 1.6, and r²SCAN+rVV10 then chose among several forms. The cell has r²SCAN+rVV10's own lattice constants. For this record DFT relaxed all but the 40 held atoms of the slab's 114 (AlSi₃₂H₁₅O₆₄Cl₂), in a periodic cell of 12.86 by 12.86 Å at 99° (1.63 nm²) that is 25 Å high.", "dft": "Plane-wave PAW DFT in our DFT code, with a cutoff of 540 eV (around which the plane waves fade out), the Γ point alone, Gaussian smearing of 0.01 eV and a dipole correction. Each gas is one molecule in a box, at the same cutoff. Structures were converged on r²SCAN+rVV10's own forces, to 0.03 eV/Å unless a doubt says otherwise, by our optimiser, in which a learned potential only chooses the next point. Each energy is then a single point with a search for lower electronic states, magnetic ones included. The values in HSE06-D3(BJ), rev-vdW-DF2, RPBE and ωB97M-V are such single points on r²SCAN+rVV10's structures, and not those methods' own minima or saddles. RPBE has no dispersion term, so can put a state that dispersion binds, as it does a large adsorbed molecule, far too high.", "search": "Paths were searched with the potential PET-MAD (PET-MAD-S 1.6, learned from r²SCAN without spin), with D3(BJ) added. From 2 choices of reacting atoms it relaxed 224 poses with the bonds half made, tried to climb from 39 of them to saddles, and drove the bonds from 20 other starts, and found 9 paths, repeats included. A second learned potential made 176 further searches for saddles and relaxed 200 poses of the adsorbed gas. 4 of the lowest paths were then tried in DFT. The record gives one that runs downhill from the gas if there is one, and otherwise the lowest, preferring those without side reactions. Each saddle has a negative curvature in DFT, and was followed down on both sides. A lower path, or another reaction altogether, may exist. Any barrier between the gas and the path's start wasn't searched for in DFT.", "clusters": "A value “on a cluster” is the slab's in ωB97M-V, plus the named method's less ωB97M-V's on H9AlCl2O4Si, which is cut from each structure around the reacting atoms, with H on its 4 cut bonds. A gas is its own cluster. Those runs are our DFT code's, all-electron and scalar-relativistic, with the functionals in x2c-TZVPPall with added diffuse functions, and with no counterpoise correction. CCSD(T) is on restricted Hartree–Fock orbitals, with a frozen core and frozen natural orbitals, in x2c-TZVPPall, and MP2 adds the step to x2c-QZVPPall with diffuse functions, without extrapolating. Whatever the cluster leaves out, such as most of a molecule's binding by dispersion, stays the hybrid's. As a test of the cut, the change from r²SCAN+rVV10 to ωB97M-V in the reaction energy differs by 0.00 eV between cluster and slab, or 3% of that value.", "zero_point_terms": "They are harmonic, from the vibrations of 12 atoms at and around the reacting bonds, with all the others held. Each is for r²SCAN+rVV10's own states, and needn't suit a method whose value is between others.", "warnings": "The optimiser's points go through the program's interface for dynamics, which can warn of a trajectory's energy whenever the search jumps to an unrelated structure. A real change of electronic state at a given structure shows against its single point, and is then listed as a doubt."}, "known_errors": ["This sort of step missed our check against measurements. Against 4 measured apparent activation energies, of silanes with silica's OH and of water with Al–CH₃, with zero-point terms added, r²SCAN+rVV10 was off by 0.27 eV on average (31% of their mean size), and too low in 2. On the same structures the error was 0.26 eV (30%) in HSE06-D3(BJ), 0.28 eV (33%) in rev-vdW-DF2, 0.48 eV (56%) in RPBE. Of 5 differences over 0.3 eV between those cases, r²SCAN+rVV10 had the right sign in 3, and was off by 0.45 eV (55%) on average. One reference was measured in supercritical CO₂, and one is our slope through two measured rates. No barrier of a metal precursor, or on a nitride, was checked. As a rough test of energies, one molecule's ligand exchanges in r²SCAN+rVV10 released this share of a whole cycle's measured heat, which includes the film's condensation: 72% for Al₂O₃.", "In 97 random steps of this kind, searched with one potential, a second search with twice the tries found a path more than 0.1 eV lower, or one with no barrier, in 16, where barriers averaged 0.9 eV. Three slower ones hadn't ended, and neither search can find a mechanism that wasn't among its routes.", "On our structures, mostly of non-metals, VASP's single points repeated 133 of r²SCAN+rVV10's barriers to 0.008 eV on average (1% of their mean size), and 159 reaction energies to 0.012 eV (1%). A finer k-mesh moved such values by under 0.01 eV on average (under 1%), and by 0.17 eV at most.", "Energies are electronic ones, extrapolated to no smearing, with no zero-point, thermal or entropy terms and no spin–orbit coupling. They hold for this slab and coverage, and the slab's size wasn't varied for this case."], "doubts": ["Some of these results are doubtful; see the notes after them."], "reacting_bonds": {"site_and_mechanism": "at the grafted Al, with H₂O passing the proton on", "bonds_to_form": ["H116–O118", "H119–Cl114", "Al112–O115"], "bonds_to_break": ["O118–H119", "O115–H116"], "bonds_free_to_break_or_stay": ["Al112–Cl114"]}, "outcome": "One saddle was found on the path. The path's largest rise is from the adsorbed complex to the products apart.", "values": [{"quantity": "barrier, for a part of the step"}, {"quantity": "saddle's energy from the gas, for a part of the step"}, {"quantity": "reverse barrier, for a part of the step"}, {"quantity": "largest rise", "definition": "Each method's own largest rise from one state to a later one, between the reactants and the products, among the states that it calculated. In r²SCAN+rVV10 it's from the adsorbed complex to the products apart.", "eV": {"r²SCAN+rVV10": 1.78, "CCSD(T) on a cluster": 1.59, "HSE06-D3(BJ)": 1.82, "rev-vdW-DF2": 1.64, "RPBE": 1.72, "ωB97M-V": 1.64}, "agreement": "The slab's 4 methods with dispersion span 0.18 eV, or 10% of r²SCAN+rVV10's value.", "zero_point_term_to_add_eV": {"r²SCAN+rVV10": -0.26}}, {"quantity": "adsorption energy", "definition": "The energy of the adsorbed complex less that of the reactants apart. It's negative where the gas binds. The value includes a change of the surface's own, in which O105–Al112 parted. Only places near the reacting sites were searched.", "eV": {"r²SCAN+rVV10": -1.65, "CCSD(T) on a cluster": -1.48, "HSE06-D3(BJ)": -1.63, "rev-vdW-DF2": -1.54, "RPBE": -1.17, "ωB97M-V": -1.51}, "agreement": "The slab's 4 methods with dispersion agree on the sign, and span 0.14 eV, or 8% of r²SCAN+rVV10's value. RPBE, without dispersion, has the same sign as r²SCAN+rVV10.", "zero_point_term_to_add_eV": {"r²SCAN+rVV10": 0.2}}, {"quantity": "reaction energy", "definition": "The energy of the products apart less that of the reactants apart. It's negative where the step releases energy. The surface after was relaxed from this path's end, and may not be in its lowest form.", "eV": {"r²SCAN+rVV10": 0.12, "CCSD(T) on a cluster": 0.11, "HSE06-D3(BJ)": 0.19, "rev-vdW-DF2": 0.1, "RPBE": 0.09, "ωB97M-V": 0.13}, "agreement": "The slab's 4 methods with dispersion agree on the sign, and span 0.09 eV, or 75% of r²SCAN+rVV10's value. RPBE, without dispersion, has the same sign as r²SCAN+rVV10.", "zero_point_term_to_add_eV": {"r²SCAN+rVV10": -0.06}}, {"quantity": "reaction energy before anything leaves", "definition": "The energy of the path's end less that of the reactants apart.", "eV": {"r²SCAN+rVV10": -0.74, "CCSD(T) on a cluster": -0.52, "HSE06-D3(BJ)": -0.63, "rev-vdW-DF2": -0.69, "RPBE": -0.14, "ωB97M-V": -0.54}, "agreement": "The slab's 4 methods with dispersion agree on the sign, and span 0.20 eV, or 27% of r²SCAN+rVV10's value. RPBE, without dispersion, has the same sign as r²SCAN+rVV10.", "zero_point_term_to_add_eV": {"r²SCAN+rVV10": 0.11}}, {"quantity": "desorption energy of what leaves", "definition": "The energy of the products apart less that of the path's end. It includes the surface's relaxation afterwards, and no barrier to it was searched for.", "eV": {"r²SCAN+rVV10": 0.86, "CCSD(T) on a cluster": 0.63, "HSE06-D3(BJ)": 0.82, "rev-vdW-DF2": 0.78, "RPBE": 0.23, "ωB97M-V": 0.67}, "agreement": "The slab's 4 methods with dispersion agree on the sign, and span 0.19 eV, or 22% of r²SCAN+rVV10's value. RPBE, without dispersion, has the same sign as r²SCAN+rVV10.", "zero_point_term_to_add_eV": {"r²SCAN+rVV10": -0.17}}], "notes": ["Where two minima follow each other on the path, the saddle between them wasn't located. They can differ in conformation or in bonding.", "A separate search over sites and conformers found no product of this equation alone that lies more than 0.05 eV below this path's.", "No rate is given, since the barrier or the vibrations that were calculated don't support one."], "states": {"about": "All of these are r²SCAN+rVV10's, unless a key names another method. An atom's number is its place in the cell, and a bonded neighbour is any atom within about 1.3 times the sum of the covalent radii, which at a saddle can be a mere contact. Energies count from the surface before the step, with any arriving gas far away. An imaginary wavenumber is from DFT's curvature along a direction that the optimiser's model gave, so its size is a lower limit. Stiff vibrations are the harmonic ones above 1300 cm⁻¹, of the atoms around the reacting bonds alone. A slab's gap and edges are those of the whole thin slab at its k-points, surface states and underside included, so they aren't the material's own. Where a molecule has no bound empty level, its LUMO is a state of its box. The dipole is the whole cell's, and is positive where its positive end is on top.", "in_order": [{"state": "the surface before the step", "is": "a minimum", "lengths_Å": {"Al112–Cl114": 2.12}, "stiff_vibrations_per_cm": [3502], "bonded_neighbours_Å": {"Al112": "O98 1.71, O105 1.91, Cl114 2.12, Cl113 2.12", "Cl114": "Al112 2.12"}, "bader_charges_e": {"Al112": 2.54, "Cl114": -0.81}, "gap_eV": {"r²SCAN+rVV10": 6.4, "HSE06-D3(BJ)": 7.31}, "band_edges_from_the_vacuum_eV": {"r²SCAN+rVV10": {"highest_filled": -8.35, "lowest_empty": -1.94}, "HSE06-D3(BJ)": {"highest_filled": -9.05, "lowest_empty": -1.73}}, "dipole_e_Å": -0.43}, {"state": "the first arriving gas", "is": "a molecule of H₂O", "lengths_Å": {"O115–H116": 0.96}, "stiff_vibrations_per_cm": [1642, 3811, 3913], "bonded_neighbours_Å": {"O115": "H116 0.96, H117 0.96", "H116": "O115 0.96"}, "bader_charges_e": {"O115": -1.13, "H116": 0.57}, "homo_lumo_gap_eV": {"r²SCAN+rVV10": 7.22, "HSE06-D3(BJ)": 7.97}}, {"state": "the second arriving gas", "is": "a molecule of H₂O", "lengths_Å": {"O118–H119": 0.96}, "stiff_vibrations_per_cm": [1642, 3811, 3913], "bonded_neighbours_Å": {"O118": "H119 0.96, H120 0.96", "H119": "O118 0.96"}, "bader_charges_e": {"O118": -1.13, "H119": 0.57}, "homo_lumo_gap_eV": {"r²SCAN+rVV10": 7.22, "HSE06-D3(BJ)": 7.97}}, {"state": "the adsorbed complex", "is": "a minimum off the path, the lowest that was found with the gas whole, which may lie at another site", "energy_eV": -1.65, "lengths_Å": {"H116–O118": 2.98, "O118–H119": 0.96, "O115–H116": 0.99, "O115–Al112": 1.82, "H116–O105": 1.66}, "stiff_vibrations_per_cm": [1645, 1697, 2620, 3176, 3424, 3724, 3850], "bonded_neighbours_Å": {"O105": "H102 0.97, Si81 1.65", "Al112": "O98 1.70, O115 1.82, Cl113 2.11, Cl114 2.16", "O115": "H116 0.99, H117 1.03, Al112 1.82", "H116": "O115 0.99", "O118": "H119 0.96, H120 0.98", "H119": "O118 0.96"}, "bader_charges_e": {"O105": -1.44, "Al112": 2.54, "O115": -1.41, "H116": 0.67, "O118": -1.2, "H119": 0.59, "sum over the atoms from the gas": -0.03}, "gap_eV": {"r²SCAN+rVV10": 6.08, "HSE06-D3(BJ)": 6.88}, "dipole_e_Å": 0.02, "other_bonds_since_the_reactants": "O105–Al112 parted"}, {"state": "the path's start", "is": "a minimum", "energy_eV": -1.45, "lengths_Å": {"H116–O118": 1.72, "H119–Cl114": 4.14, "Al112–O115": 1.97, "O118–H119": 0.96, "O115–H116": 0.99, "Al112–Cl114": 2.19}}, {"state": "the saddle", "is": "a saddle", "energy_eV": -0.33, "lengths_Å": {"H116–O118": 1.14, "H119–Cl114": 1.81, "Al112–O115": 1.76, "O118–H119": 1.05, "O115–H116": 1.28, "Al112–Cl114": 3.51}, "angles_deg": {"H119–O118–H116": 94, "O115–H116–O118": 171, "O118–H119–Cl114": 156, "Al112–Cl114–H119": 82, "H116–O115–Al112": 136, "Cl114–Al112–O115": 67}, "imaginary_wavenumber_per_cm": 51, "stiff_vibrations_per_cm": [1308, 1555, 1620, 1687, 2443, 3440, 3700, 3835], "bonded_neighbours_Å": {"Al112": "O98 1.70, O115 1.76, O105 1.90, Cl113 2.16", "Cl114": "none", "O115": "H117 0.96, Al112 1.76", "H116": "O118 1.14", "O118": "H120 0.97, H119 1.05, H116 1.14", "H119": "O118 1.05"}, "bader_charges_e": {"Al112": 2.57, "Cl114": -0.73, "O115": -1.39, "H116": 0.66, "O118": -1.19, "H119": 0.61}, "gap_eV": {"r²SCAN+rVV10": 5.3, "HSE06-D3(BJ)": 6.03}, "dipole_e_Å": 0.13}, {"state": "intermediate 1", "is": "a minimum", "energy_eV": -0.36, "lengths_Å": {"H116–O118": 1.06, "H119–Cl114": 1.72, "Al112–O115": 1.74, "O118–H119": 1.09, "O115–H116": 1.41, "Al112–Cl114": 3.92}}, {"state": "the path's end", "is": "a minimum", "energy_eV": -0.74, "lengths_Å": {"H116–O118": 0.96, "H119–Cl114": 1.37, "Al112–O115": 1.72, "O118–H119": 1.54, "O115–H116": 3.79, "Al112–Cl114": 4.47}, "stiff_vibrations_per_cm": [1640, 1906, 3436, 3641, 3656, 3835], "bonded_neighbours_Å": {"Al112": "O98 1.71, O115 1.72, O105 1.93, Cl113 2.12", "Cl114": "H119 1.37", "O115": "H117 0.97, Al112 1.72", "H116": "O118 0.96", "O118": "H116 0.96, H120 0.98", "H119": "Cl114 1.37"}, "bader_charges_e": {"Al112": 2.56, "Cl114": -0.5, "O115": -1.44, "H116": 0.59, "O118": -1.17, "H119": 0.45}, "gap_eV": {"r²SCAN+rVV10": 6.12, "HSE06-D3(BJ)": 7.01}, "dipole_e_Å": -0.16}, {"state": "the surface after the step", "is": "a minimum", "lengths_Å": {"Al112–O115": 1.72}, "stiff_vibrations_per_cm": [3630, 3906], "bonded_neighbours_Å": {"Al112": "O98 1.71, O115 1.72, O105 1.92, Cl113 2.12", "O115": "H117 0.96, Al112 1.72"}, "bader_charges_e": {"Al112": 2.56, "O115": -1.42}, "gap_eV": {"r²SCAN+rVV10": 6.37, "HSE06-D3(BJ)": 7.26}, "band_edges_from_the_vacuum_eV": {"r²SCAN+rVV10": {"highest_filled": -8.03, "lowest_empty": -1.66}, "HSE06-D3(BJ)": {"highest_filled": -8.75, "lowest_empty": -1.49}}, "dipole_e_Å": -0.13}, {"state": "the first leaving gas", "is": "a molecule of HCl", "lengths_Å": {"H119–Cl114": 1.28}, "stiff_vibrations_per_cm": [2970], "bonded_neighbours_Å": {"Cl114": "H119 1.28", "H119": "Cl114 1.28"}, "bader_charges_e": {"Cl114": -0.29, "H119": 0.29}, "homo_lumo_gap_eV": {"r²SCAN+rVV10": 7.77, "HSE06-D3(BJ)": 8.29}}, {"state": "the second leaving gas", "is": "a molecule of H₂O", "lengths_Å": {"H116–O118": 0.96}, "stiff_vibrations_per_cm": [1642, 3809, 3912], "bonded_neighbours_Å": {"H116": "O118 0.96", "O118": "H116 0.96, H120 0.96"}, "bader_charges_e": {"H116": 0.57, "O118": -1.13}, "homo_lumo_gap_eV": {"r²SCAN+rVV10": 7.22, "HSE06-D3(BJ)": 7.97}}]}, "structures": {"about": "Positions in Å of the reacting groups and the atoms that hold them, with the vacuum along +z. The slab is periodic in its plane, so two bonded atoms may be printed a cell apart. The minima and saddles are r²SCAN+rVV10's.", "the path's start": "O98 1.71 11.29 13.77; O105 4.56 11.38 14.08; Al112 2.73 11.40 15.15; Cl113 3.46 9.64 16.19; Cl114 3.32 13.38 15.88; O115 1.12 11.39 16.27; H116 0.45 12.10 16.08; H117 1.25 11.34 17.22; O118 -0.57 13.43 15.70; H119 -0.73 13.97 16.48; H120 0.03 13.98 15.13", "the saddle": "O98 1.65 11.25 13.80; O105 4.56 11.30 14.12; Al112 2.87 11.10 14.98; Cl113 3.10 9.12 15.81; Cl114 4.15 14.37 15.14; O115 2.45 11.95 16.47; H116 2.17 13.16 16.79; H117 2.47 11.38 17.25; O118 2.08 14.27 17.02; H119 2.94 14.53 16.46; H120 1.35 14.61 16.47", "the path's end": "O98 1.64 11.20 13.80; O105 4.61 11.51 14.12; Al112 2.86 11.56 14.93; Cl113 3.23 10.03 16.36; Cl114 4.78 15.52 15.73; O115 2.65 13.20 15.42; H116 1.84 16.59 16.91; H117 3.39 13.74 15.72; O118 2.15 16.70 16.00; H119 3.57 16.13 15.86; H120 1.60 16.10 15.45"}, "notes_on_the_results": {"doubts": ["O118–H119 parted between intermediate 1 and the path's end, where no saddle was located, so the saddles given are those of other parts of the step."]}, "run_times": ["search for the lowest product with the learned potential PET-MAD and D3(BJ), 2 runs (116 to 120 atoms): 470 to 583 s each on 16 vCPUs (AMD EPYC).", "first guesses at the step's saddles with the learned potential PET-MAD and D3(BJ), 2 runs (116 to 120 atoms): 305 to 384 s each on 16 vCPUs (AMD EPYC, Intel Xeon).", "relaxations with a learned potential, and not DFT, 3 runs (114 to 120 atoms): 16 to 40 s each on one shared H100.", "checks of the proposed structures with the learned potential PET-MAD and D3(BJ), 3 runs (116 to 120 atoms): 30 to 344 s each on 8 vCPUs (AMD EPYC, Intel Xeon).", "r²SCAN+rVV10 relaxation in our DFT code, with the learned potential PET-MAD choosing the steps, 15 runs (112 to 120 atoms): 25 to 221 s each on 16 vCPUs (AMD EPYC, Intel Xeon).", "r²SCAN+rVV10 single point in our DFT code, with a search for lower electronic states, 19 runs (112 to 120 atoms): 40 to 285 s each on 16 vCPUs (AMD EPYC, Intel Xeon).", "r²SCAN+rVV10 relaxation of a molecule in our DFT code, with the learned potential PET-MAD choosing the steps, 4 runs (2 to 4 atoms): 12 to 23 s each on 8 vCPUs (AMD EPYC, Intel Xeon).", "r²SCAN+rVV10 single point of a molecule in our DFT code, with a search for lower electronic states, 4 runs (2 to 4 atoms): 15 to 21 s each on 8 vCPUs (AMD EPYC, Intel Xeon).", "search for the step's paths with the learned potential PET-MAD and D3(BJ) (120 atoms): 6,246 s on 16 vCPUs (AMD EPYC).", "searches for saddles and their ends with a learned potential, and not DFT, 3 runs (120 atoms): 28 to 596 s each on one shared H100.", "turning groups about their bonds, with no energies: 3 s on 4 vCPUs (AMD EPYC).", "r²SCAN+rVV10 search for saddles and their ends in our DFT code, with the learned potential PET-MAD choosing the steps (120 atoms): 3,650 s on 16 vCPUs (Intel Xeon).", "rev-vdW-DF2 single point of a molecule in our DFT code, with a search for lower electronic states, 3 runs (2 to 3 atoms): 11 to 43 s each on 8 vCPUs (AMD EPYC, Intel Xeon).", "RPBE single point of a molecule in our DFT code, with a search for lower electronic states, 3 runs (2 to 3 atoms): 6 to 26 s each on 8 vCPUs (AMD EPYC, Intel Xeon).", "HSE06-D3(BJ) single point of a molecule in our DFT code, with a search for lower electronic states, 3 runs (2 to 3 atoms): 12 to 42 s each on 8 vCPUs (AMD EPYC, Intel Xeon).", "ωB97M-V single point of a molecule in our DFT code, with a search for lower electronic states, 3 runs (2 to 3 atoms): 34 to 123 s each on 8 vCPUs (AMD EPYC, Intel Xeon).", "rev-vdW-DF2 single point in our DFT code, with a search for lower electronic states (114 atoms): 50 s on 16 vCPUs (AMD EPYC).", "RPBE single point in our DFT code, with a search for lower electronic states (114 atoms): 29 s on 16 vCPUs (AMD EPYC).", "HSE06-D3(BJ) single point in our DFT code, with a search for lower electronic states (114 atoms): 16 s on one H200.", "ωB97M-V single point in our DFT code, with a search for lower electronic states (114 atoms): 25 s on one H200.", "rev-vdW-DF2 single points on 4 structures in our DFT code, with a search for lower electronic states (120 atoms): 343 s on 16 vCPUs (Intel Xeon).", "RPBE single points on 4 structures in our DFT code, with a search for lower electronic states (120 atoms): 361 s on 16 vCPUs (Intel Xeon).", "HSE06-D3(BJ) single points on 4 structures in our DFT code, with a search for lower electronic states (120 atoms): 57 s on one H100.", "ωB97M-V single points on 4 structures in our DFT code, with a search for lower electronic states (120 atoms): 99 s on one H100.", "r²SCAN+rVV10 force constants by finite differences in our DFT code, 5 runs (114 to 120 atoms): 252 to 1,775 s each on 16 vCPUs (AMD EPYC, Intel Xeon).", "r²SCAN+rVV10 force constants by finite differences in our DFT code, 3 runs (2 to 3 atoms): 35 to 116 s each on 8 vCPUs (AMD EPYC, Intel Xeon).", "single points of a molecule or a capped cluster in HSE06-D3(BJ), ωB97M-V, r²SCAN+rVV10, in a triple-zeta basis, in our DFT code, 8 runs (2 to 17 atoms): 4 to 24 s each on 8 vCPUs (AMD EPYC, Intel Xeon).", "CCSD(T) of a molecule or a capped cluster in a triple-zeta basis, with MP2 in a quadruple-zeta one, in our DFT code, 5 runs (11 to 17 atoms): 19 to 86 s each on 16 vCPUs (AMD EPYC, Intel Xeon, Intel Xeon 6975P-C).", "CCSD(T) of a molecule or a capped cluster in a triple-zeta basis, with MP2 in a quadruple-zeta one, in our DFT code, 3 runs (2 to 3 atoms): 4 to 8 s each on 8 vCPUs (AMD EPYC)."]}